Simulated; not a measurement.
{"formula": "Ti8NbMo2", "space_group": "C2/m", "property": "plasma frequency and Fermi velocity", "method": {"name": "r²SCAN", "program": "The DFT code and BoltzTraP2 26.3.1", "known_error": "In our tests on 28 metals, its plasma frequencies missed the measured ones by 13% in the median and were mostly too high, most of all in the magnets Fe and FeSn, at 1.7 and 2.6 times the measured."}, "notes": ["BoltzTraP2 interpolated the bands from 9792 irreducible k-points. The sums over the Fermi surface are at 300 K, without spin–orbit coupling. The plasma frequency is Drude's, unscreened. All electrons are taken to have one mean free path λ, which isn't calculated. Correlations that make electrons heavier are left out.", "These are the figures of the magnetic order that is given, and can change much with that order."], "caution": "The crystal's structure or ground state is in some doubt; see the notes after the results.", "structure": {"cell": {"a": 13.277, "b": 4.614, "c": 6.835, "beta": 117.47}, "sites": [["Ti", "4i", 0.1031, 0, 0.4623], ["Ti", "4i", 0.1849, 0, 0.9426], ["Ti", "4i", 0.3514, 0, 0.7928], ["Ti", "4i", 0.45, 0, 0.2674], ["Nb", "2a", 0, 0, 0], ["Mo", "4i", 0.28, 0, 0.3673]], "relaxed_in": "r²SCAN", "starting_structure": "a calculated one from the Alexandria database"}, "values": {"plasma_frequency_eV": 2.38, "rms_fermi_velocity_1e5_m_per_s": 1.64, "resistivity_times_mean_free_path_1e-16_ohm_m2": 16.1, "lowest_plasma_frequency_eV": 2.24, "highest_plasma_frequency_eV": 2.63, "resistivity_times_mean_free_path_along_best_axis_1e-16_ohm_m2": 13.7, "resistivity_times_mean_free_path_along_worst_axis_1e-16_ohm_m2": 18.2}, "ground_state": {"method": "r²SCAN", "program": "dft", "energy_above_hull_meV_per_atom": 52, "magnetic_order": "antiferromagnetic", "kind_of_order_is_decided_in_this_method": false}, "notes_on_the_results": {"notes": ["The plasma frequency is 2.63 eV at 13° from a, 2.25 at 13° from the normal to the ab plane and 2.24 along b, with a root mean square of 2.38. On their own k-mesh, these sums have 1.35 states per eV and atom at the Fermi level.", "The resistivity times λ is 13.7 × 10⁻¹⁶ Ω m² at 4° from the normal to the bc plane, 17.1 along b and 18.2 at 4° from c, with a harmonic mean of 16.1.", "The remaining notes are on the crystal's structure and ground state.", "The magnetic order is undecided, since the lowest states are too close to rank with confidence. DFT often gives a metal weak moments that the real one lacks, so this one's may not be real."]}, "run_times": {"this_property": ["r²SCAN single point with band energies, 48 runs (22 atoms, 288 k-points, spin-polarised): from 89 s (bands at 367 k-points) to 3.9 min (bands at 320 k-points) on 16 vCPUs, summing to 2.0 h.", "BoltzTraP2, band interpolation and Boltzmann transport, 4 runs (22 atoms, 38 bands): from 5 s (69 irreducible k-points) to 17 s (1,234 irreducible k-points) on 4 vCPUs (AMD EPYC), summing to 37 s.", "BoltzTraP2, band interpolation and Boltzmann transport, 2 runs (22 atoms, 38 bands): 45 s (3,302 irreducible k-points) and 4.4 min (9,792 irreducible k-points) on 32 vCPUs.", "Together these used 34 vCPU-hours."]}}